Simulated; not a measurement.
{"formula": "C24H16Au2N8Pt", "space_group": "P-1", "property": "Mössbauer parameters", "of": {"nucleus": "197Au"}, "method": {"name": "r²SCAN+rVV10", "program": "dft", "known_error": "Those of linear gold(I) were 11 to 38% too small, and those of square-planar gold(III) up to 1.9 mm/s off, most of all where the measured one is near zero."}, "notes": ["Spin–orbit coupling is left out, which can move the gradients at and beside Pt and Au. In our tests it moved some heavy elements' by next to nothing, and Bi's in Bi₂Se₃ by over half.", "The line was fitted to shifts from −1.47 to +2.45 mm/s, so one outside that range may be further off."], "caution": "The crystal's structure or ground state is in some doubt; see the notes after the results.", "structure": {"cell": {"a": 6.924, "b": 9.207, "c": 9.148, "alpha": 75.03, "beta": 77.1, "gamma": 79.98}, "sites": [["Pt", "1a", 0, 0, 0], ["Au", "2i", 0.3429, 0.0211, 0.161], ["C", "2i", 0.0908, 0.3007, 0.7852], ["C", "2i", 0.1322, 0.3949, 0.6404], ["C", "2i", 0.1579, 0.0884, 0.6797], ["C", "2i", 0.1809, 0.3339, 0.5115], ["C", "2i", 0.1966, 0.1781, 0.532], ["C", "2i", 0.202, 0.924, 0.7178], ["C", "2i", 0.2485, 0.7162, 0.9206], ["C", "2i", 0.2621, 0.2427, 0.129], ["C", "2i", 0.2881, 0.8377, 0.6111], ["C", "2i", 0.3405, 0.6256, 0.8191], ["C", "2i", 0.3553, 0.6859, 0.6624], ["C", "2i", 0.3934, 0.7983, 0.2316], ["N", "2i", 0.0957, 0.1512, 0.8042], ["N", "2i", 0.1738, 0.8604, 0.8716], ["N", "2i", 0.1963, 0.3686, 0.1249], ["N", "2i", 0.4022, 0.669, 0.2874], ["H", "2i", 0.0564, 0.3452, 0.8876], ["H", "2i", 0.1249, 0.5148, 0.6315], ["H", "2i", 0.2128, 0.4053, 0.3966], ["H", "2i", 0.2372, 0.673, 0.0434], ["H", "2i", 0.2428, 0.1268, 0.4336], ["H", "2i", 0.3062, 0.8887, 0.4888], ["H", "2i", 0.3989, 0.5096, 0.8635], ["H", "2i", 0.423, 0.617, 0.5802]], "relaxed_in": "r²SCAN+rVV10", "starting_structure": "a measured one from the Crystallography Open Database"}, "values": {"sites": {"Au": {"isomer_shift_mm_per_s": null, "quadrupole_splitting_mm_per_s": -9.58, "Vzz_1e21_V_per_m2": -90.2, "asymmetry": 0.09, "Vzz_axis": "towards a neighbouring C"}}}, "ground_state": {"method": "r²SCAN+rVV10", "program": "dft", "energy_above_hull_meV_per_atom": 256, "magnetic_order": "none"}, "notes_on_the_results": {"notes": ["The parameters are for atoms at rest. Velocities are for the γ ray of 77.3 keV. The splitting has the sign of eQVzz, for the ground level's tabulated quadrupole moment Q of +547 mb (Stone, IAEA, INDC(NDS)-0833, 2021).", "At Au the isomer shift comes out as +4.37 mm/s.", "By Löwdin's projections in the DFT code, Au's d orbitals hold 9.52 electrons, and dxy + dx²−y² − (dxz + dyz)/2 − dz² is +0.37, with z along the axis of Vzz. These counts move charge from anions to cations, so they compare only between sites with like neighbours, and to about 0.03 electron. A positive imbalance makes Vzz more positive, but uneven p orbitals, which aren't counted, often outweigh it.", "The isomer shift is against a source in Pt, from the density at the nucleus by a straight line that is fitted to the measured shifts of 12 sites. It misses those by nearly a fifth of their range, so the shift isn't given as a value.", "The remaining notes are on the crystal's structure and ground state.", "In our tests on crystals of molecules, so narrow a gap in r²SCAN+rVV10 was typically 25 to 40% narrower than HSE06's."]}, "run_times": {"this_property": ["r²SCAN+rVV10 single point with electric field gradients (51 atoms, 80 k-points): 1.8 min on 4 vCPUs (Intel Xeon).", "r²SCAN+rVV10 single point (51 atoms, 80 k-points): 40 s on 16 vCPUs (AMD EPYC).", "Together these used 18 vCPU-minutes."]}}